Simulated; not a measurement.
{"property": "hyperfine couplings of a paramagnetic defect, as ESR and ENDOR would see them", "host": "crystalline InGaZnO₄, with Ga and Zn ordered in rows", "formula": "InGaZnO4", "defect": "Ag on a site of Ga", "symbol": "Ag_Ga", "charge": -1, "spin_S": "1/2", "method": "Every coupling is calculated by DFT, and not measured, in the plane-wave PAW program VASP 6.6.1 (a patched build), with the tensors as in Szász, Hornos, Marsman and Gali (Phys. Rev. B 88, 075202). Each is under its method's name: the screened hybrid HSE06; DD-PBE0, an unscreened hybrid with a share of 1/ε∞ = 0.247 of exact exchange (with ε∞ from r²SCAN in our DFT code); the meta-GGA r²SCAN; or the GGA PBEsol. With less exact exchange a trapped carrier tends to spread further. The cell has 168 sites, on r²SCAN's lattice from our DFT code, with the Γ point alone, a cutoff of 405 eV and the PAW files Ag_sv_GW, Ga_d_GW, In_d, O and Zn_GW. The starting structure and the spin came from an earlier search over sites, shapes and spins, in r²SCAN and HSE06 in our DFT code. HSE06 relaxed it at that spin, aiming at forces under 0.05 eV/Å. Each method was then made self-consistent at that one structure and spin, from HSE06's orbitals. The contact term includes VASP's perturbative term for the core's polarisation at Ag and O, which VASP finds with a GGA's potential in every method. It leaves out the frozen core's polarisation at Ga, In and Zn. The calculation is scalar-relativistic, with no spin–orbit coupling, and so has no g shift and no orbital term. It has no vibrations either. Nuclear spins, moments and abundances are from EasySpin's table, after Stone (IAEA INDC(NDS)-0658 and 0650). For Zn the quadrupole moment is from Stone's later table (INDC(NDS)-0833).", "lab_check": "For transition-metal guests' own nuclei, the method missed its check against 28 measured couplings: HSE06's median error in a coupling's size was 39%, with 8 within 30%. DD-PBE0's was 39%, r²SCAN's 51% and PBEsol's 48%. Even the 16 d³ and d⁵ ions of V to Fe, which have little orbital moment, were all too small in size in HSE06, by 30 to 57%. The 5 d⁷ and d⁸ ions of Co, Ni and Cu, whose orbital term is left out, were all too large, by 15 to 216%. For nuclei other than transition-metal guests' own, the method passed its check against 73 measured couplings of 45 centres: HSE06's median error in a coupling's size was 7%, with 65 within 30%. DD-PBE0's was 7%, r²SCAN's 10% and PBEsol's 19%. HSE06's median error in 16 measured quadrupole couplings' sizes was 8%, and 58 of 71 centres had the point group of their source's model. Signs weren't checked, and many of the measured values were read from abstracts or from others' tables. Another 8 measured centres have no finished calculation.", "known_error": "In tests in HSE06 on a few centres, the largest coupling of the atom with the most spin changed by up to 7% in a cell twice as large (5 centres, in SiC, AlN, Si₃N₄ and HfO₂), by up to 3% with a higher cutoff and finer grids (9 centres), and by under 1% when relaxed further (10). In the first two of those tests, weaker couplings changed by up to 11% and 6%. All of those were at the Γ point. For five more centres in smaller cells of InGaZnO₄, In₂O₃ and ZnO, three of them at a mean-value point, the higher cutoff and finer grids changed none by over 4%. In narrower gaps the spin reaches further, and the errors are larger: for Se⁺ in Si, in PBEsol, 512 sites on a mesh changed the nearest Si's coupling by about 20%, and a weaker one by over a factor of two. Each PAW file was tested on a few small radicals or free ions, against all-electron X2C in PySCF in the same functional, with the coupling's operator by our own code. Each isotope below has VASP's error in a for the worst test with s-like spin, and for the worst with pure p or d spin, whose a comes from polarisation alone, where there was such a test. Those errors are percentages of the all-electron HSE06 value, and a positive one lies on the side away from zero. With p or d spin, much of r²SCAN's and PBEsol's difference from HSE06 in a is this error in the core's treatment, so b and the atoms' spins compare the functionals more fairly. The field gradients weren't tested in that way. Quadrupole couplings of B, Zn, Ga, Ge and In may be somewhat off. Searching 47 defects again, with three times the random moves, found a state that was over 0.1 eV lower at 5 of their 154 stable charges (3%), all in oxides.", "definitions": "Couplings are for H = S·A·I, with the state's whole spin S, and include the sign of the isotope's magnetic moment. The isotropic part a is the contact term. The axial part b is half of the dipolar principal value of largest size, so an axial tensor has a + 2b along its axis and a − b across it. At g = 2, 28.0 MHz splits a line by 1 mT. Vzz is the electric field gradient's principal value of largest size, and η is |Vxx − Vyy|/|Vzz|. In the methods other than HSE06, b and Vzz are from the principal values whose axes lie nearest to HSE06's. An atom's spin is the net spin, in electrons, of all the space that is nearer to it than to any other atom, so a vacancy's is shared among its neighbours. The parts by angular momentum are those within its PAW sphere, which misses much of a diffuse orbital and can take in some of a neighbour's. Places are in Å from the defect's middle. They and the axes are in the Cartesian frame of the primitive cell below. A small v is a vacancy.", "notes": ["Spin lies in the d shell of Ag. Except in high-spin d⁵ and octahedral d³, the missing orbital term can change its couplings by up to a factor of three, or even their sign."], "structure_in_HSE06": {"in_words": "One Ag lies on a 5-fold site of Ga, with 5 O at 2.09 to 2.23 Å.", "atoms_as_element_x_y_z_spin": ["Ag 0.00 0.00 0.00 0.50", "O 0.00 0.01 2.09 0.12", "O 0.07 0.04 -2.15 0.17", "O -1.87 1.15 -0.30 0.06", "O 0.05 -2.20 -0.31 0.06", "O 1.90 1.10 -0.42 0.06"]}, "spin_on_all_atoms_by_element": {"HSE06": {"Ag": 0.5, "Ga": 0.0, "In": 0.0, "O": 0.51, "Zn": 0.0}, "DD-PBE0": {"Ag": 0.5, "Ga": 0.0, "In": 0.0, "O": 0.5, "Zn": 0.0}, "r²SCAN": {"Ag": 0.45, "Ga": 0.0, "In": 0.0, "O": 0.55, "Zn": 0.0}, "PBEsol": {"Ag": 0.41, "Ga": 0.0, "In": 0.0, "O": 0.57, "Zn": 0.01}}, "isotopes": {"¹⁰⁷Ag": {"I": "1/2", "γ/2π_MHz/T": -1.731, "natural_abundance_percent": 51.839, "tests_on_radicals": {"with pure d spin": {"all_electron_a_in_HSE06_MHz": 108, "VASP's_error_percent": {"HSE06": 2}}, "with s-like spin": {"all_electron_a_in_HSE06_MHz": -1759, "VASP's_error_percent": {"HSE06": 1, "r²SCAN": 1, "PBEsol": 0}}, "VASP's_error_in_b_in_HSE06_percent": 1}}, "¹⁷O": {"I": "5/2", "γ/2π_MHz/T": -5.774, "Q_barn": -0.0256, "natural_abundance_percent": 0.038, "tests_on_radicals": {"with s-like spin": {"all_electron_a_in_HSE06_MHz": -275, "VASP's_error_percent": {"HSE06": 3, "r²SCAN": 15, "PBEsol": 6}}, "with pure p spin": {"all_electron_a_in_HSE06_MHz": -58.8, "VASP's_error_percent": {"HSE06": 5, "r²SCAN": 69, "PBEsol": 19}}, "VASP's_error_in_b_in_HSE06_percent": 2}}, "⁶⁹Ga": {"I": "3/2", "γ/2π_MHz/T": 10.248, "Q_barn": 0.171, "natural_abundance_percent": 60.108, "tests_on_radicals": {"with s-like spin": {"all_electron_a_in_HSE06_MHz": 1783, "VASP's_error_percent": {"HSE06": -1, "r²SCAN": -3, "PBEsol": 0}}, "with pure p spin": {"all_electron_a_in_HSE06_MHz": -310, "VASP's_error_percent": {"HSE06": 22, "r²SCAN": 31, "PBEsol": 5}}, "VASP's_error_in_b_in_HSE06_percent": -2}}, "¹¹⁵In": {"I": "9/2", "γ/2π_MHz/T": 9.386, "Q_barn": 0.77, "natural_abundance_percent": 95.71, "tests_on_radicals": {"with s-like spin": {"all_electron_a_in_HSE06_MHz": 3007, "VASP's_error_percent": {"HSE06": -3, "r²SCAN": 0, "PBEsol": 1}}, "with pure p spin": {"all_electron_a_in_HSE06_MHz": -489, "VASP's_error_percent": {"HSE06": -3, "r²SCAN": 2, "PBEsol": -2}}, "VASP's_error_in_b_in_HSE06_percent": 0}}, "⁶⁷Zn": {"I": "5/2", "γ/2π_MHz/T": 2.669, "Q_barn": 0.122, "natural_abundance_percent": 4.1, "tests_on_radicals": {"with s-like spin": {"all_electron_a_in_HSE06_MHz": 577, "VASP's_error_percent": {"HSE06": -2, "r²SCAN": -1, "PBEsol": 0}}, "VASP's_error_in_b_in_HSE06_percent": 3}}}, "about_the_shells": "No symmetry was imposed on the runs. The approximate point group has those of the crystal's operations that keep the nearby atoms within 0.07 Å (0.2 Å in a flexible network, if its bonds match), and the main spins and their couplings within 15%, in HSE06 or on a mesh if one was run. Spins and tensors are averaged over it, since the supercell and its k-point often have less symmetry than the defect. Where they split like nuclei by more than that, the group found is too low. A shell is the nuclei of one element that lie about as far from the defect's middle and whose principal values match within about 5% of the largest, by symmetry or by chance. Its values are their mean, and its place, neighbours and axis are those of one of them. Only the defect's own atoms, those with the most spin and the most strongly coupled are given, and none that lies nearly as close to the defect's image in the next cell. The values are for one frozen structure, whose spin can be gathered on fewer atoms than ESR finds. A real centre that hops or tunnels between like distortions shows their average, and one on another of the host's sites may differ.", "approximate_point_group": "Cs", "shells": [{"nucleus": "¹⁰⁷Ag", "count": 1, "role": "the defect's own and the one with the most spin in HSE06", "place_Å": "0.00 0.00 0.00", "neighbours": "5 O at 2.09 to 2.23 Å", "spin_on_each_atom": {"HSE06": 0.5, "DD-PBE0": 0.502, "r²SCAN": 0.449, "PBEsol": 0.411}, "spin_in_its_sphere_in_HSE06": {"s": -0.003, "p": -0.005, "d": 0.515}, "isotropic_a_MHz": {"HSE06": 88.2, "DD-PBE0": 88.4, "r²SCAN": 74.6, "PBEsol": 34.7}, "core's_part_of_a_in_HSE06_MHz": 20.1, "axial_b_MHz": {"HSE06": -36.2, "DD-PBE0": -36.3, "r²SCAN": -31.9, "PBEsol": -29.0}, "principal_values_in_HSE06_MHz": [128, 120, 15.8], "axis_of_b_in_HSE06": "0.00 0.00 1.00"}, {"nucleus": "¹⁷O", "count": 1, "place_Å": "0.07 0.04 -2.15", "from_the_nearest_atom_with_the_most_spin_Å": 2.15, "neighbours": "1 Ga at 1.90 Å, 2 Zn at 2.02 Å and 1 Ag at 2.15 Å", "spin_on_each_atom": {"HSE06": 0.169, "DD-PBE0": 0.168, "r²SCAN": 0.171, "PBEsol": 0.166}, "spin_in_its_sphere_in_HSE06": {"s": 0.008, "p": 0.146}, "isotropic_a_MHz": {"HSE06": -55.5, "DD-PBE0": -55.4, "r²SCAN": -57.8, "PBEsol": -38.2}, "core's_part_of_a_in_HSE06_MHz": 24.3, "axial_b_MHz": {"HSE06": -28.7, "DD-PBE0": -28.6, "r²SCAN": -28.5, "PBEsol": -26.7}, "principal_values_in_HSE06_MHz": [-113, -26.8, -26.8], "axis_of_b_in_HSE06": "-0.02 -0.01 1.00", "quadrupole_coupling_eQVzz/h_MHz": {"HSE06": 1.54, "DD-PBE0": 1.52, "r²SCAN": 1.42, "PBEsol": 1.42}, "η_in_HSE06": 0.94}, {"nucleus": "¹⁷O", "count": 1, "place_Å": "0.00 0.01 2.09", "from_the_nearest_atom_with_the_most_spin_Å": 2.09, "neighbours": "1 Ag at 2.09 Å and 3 In at 2.16 to 2.19 Å", "spin_on_each_atom": {"HSE06": 0.119, "DD-PBE0": 0.118, "r²SCAN": 0.123, "PBEsol": 0.122}, "spin_in_its_sphere_in_HSE06": {"s": 0.007, "p": 0.101}, "isotropic_a_MHz": {"HSE06": -53.5, "DD-PBE0": -53.4, "r²SCAN": -54.0, "PBEsol": -38.2}, "core's_part_of_a_in_HSE06_MHz": 16.6, "axial_b_MHz": {"HSE06": -19.9, "DD-PBE0": -19.8, "r²SCAN": -20.3, "PBEsol": -19.1}, "principal_values_in_HSE06_MHz": [-93.3, -33.6, -33.5], "axis_of_b_in_HSE06": "0.02 0.01 1.00", "quadrupole_coupling_eQVzz/h_MHz": {"HSE06": -2.05, "DD-PBE0": -2.03, "r²SCAN": -2.01, "PBEsol": -2.15}, "η_in_HSE06": 0.08}, {"nucleus": "¹⁷O", "count": 2, "place_Å": "0.05 -2.20 -0.31", "from_the_nearest_atom_with_the_most_spin_Å": 2.22, "neighbours": "1 Ga at 1.82 Å, 2 Zn at 1.92 to 2.13 Å and 1 Ag at 2.22 Å", "spin_on_each_atom": {"HSE06": 0.063, "DD-PBE0": 0.062, "r²SCAN": 0.07, "PBEsol": 0.072}, "spin_in_its_sphere_in_HSE06": {"s": 0.004, "p": 0.056}, "isotropic_a_MHz": {"HSE06": -27.3, "DD-PBE0": -27.3, "r²SCAN": -28.9, "PBEsol": -25.5}, "core's_part_of_a_in_HSE06_MHz": 9.1, "axial_b_MHz": {"HSE06": -11.3, "DD-PBE0": -11.3, "r²SCAN": -12.1, "PBEsol": -11.7}, "principal_values_in_HSE06_MHz": [-50.0, -16.1, -15.9], "axis_of_b_in_HSE06": "0.02 0.95 0.31", "quadrupole_coupling_eQVzz/h_MHz": {"HSE06": 3.04, "DD-PBE0": 3.04, "r²SCAN": 2.9, "PBEsol": 2.82}, "η_in_HSE06": 0.96}, {"nucleus": "¹⁷O", "count": 1, "place_Å": "1.90 1.10 -0.42", "from_the_nearest_atom_with_the_most_spin_Å": 2.23, "neighbours": "2 Zn at 1.91 Å, 1 Ga at 1.96 Å and 1 Ag at 2.23 Å", "spin_on_each_atom": {"HSE06": 0.063, "DD-PBE0": 0.062, "r²SCAN": 0.072, "PBEsol": 0.074}, "spin_in_its_sphere_in_HSE06": {"s": 0.003, "p": 0.057}, "isotropic_a_MHz": {"HSE06": -23.6, "DD-PBE0": -23.5, "r²SCAN": -25.8, "PBEsol": -22.3}, "core's_part_of_a_in_HSE06_MHz": 9.27, "axial_b_MHz": {"HSE06": -11.5, "DD-PBE0": -11.5, "r²SCAN": -12.6, "PBEsol": -12.2}, "principal_values_in_HSE06_MHz": [-46.6, -12.1, -12.0], "axis_of_b_in_HSE06": "0.82 0.48 -0.31", "quadrupole_coupling_eQVzz/h_MHz": {"HSE06": 0.47, "DD-PBE0": 0.47, "r²SCAN": 0.36, "PBEsol": 0.34}, "η_in_HSE06": 0.47}, {"nucleus": "⁶⁹Ga", "count": 1, "place_Å": "1.70 0.99 -2.36", "from_the_nearest_atom_with_the_most_spin_Å": 3.08, "neighbours": "5 O at 1.90 to 1.97 Å", "spin_on_each_atom": {"HSE06": -0.002, "DD-PBE0": -0.002, "r²SCAN": -0.002, "PBEsol": -0.001}, "spin_in_its_sphere_in_HSE06": {"s": -0.002, "p": -0.001}, "isotropic_a_MHz": {"HSE06": -30.7, "DD-PBE0": -30.5, "r²SCAN": -33.9, "PBEsol": -28.9}, "axial_b_MHz": {"HSE06": 0.43, "DD-PBE0": 0.43, "r²SCAN": 0.47, "PBEsol": 0.57}, "principal_values_in_HSE06_MHz": [-31.2, -31.0, -29.8], "axis_of_b_in_HSE06": "0.34 0.19 0.92", "quadrupole_coupling_eQVzz/h_MHz": {"HSE06": -10.8, "DD-PBE0": -10.8, "r²SCAN": -10.7, "PBEsol": -11.3}, "η_in_HSE06": 0.68}, {"nucleus": "¹¹⁵In", "count": 1, "place_Å": "1.67 0.97 3.13", "from_the_nearest_atom_with_the_most_spin_Å": 3.68, "neighbours": "6 O at 2.16 to 2.23 Å", "spin_on_each_atom": {"HSE06": 0.0, "DD-PBE0": 0.0, "r²SCAN": 0.0, "PBEsol": 0.0}, "spin_in_its_sphere_in_HSE06": {"s": -0.001}, "isotropic_a_MHz": {"HSE06": -14.1, "DD-PBE0": -13.6, "r²SCAN": -15.7, "PBEsol": -14.2}, "axial_b_MHz": {"HSE06": 0.69, "DD-PBE0": 0.7, "r²SCAN": 0.71, "PBEsol": 0.94}, "principal_values_in_HSE06_MHz": [-14.9, -14.7, -12.7], "axis_of_b_in_HSE06": "0.86 0.50 0.09", "quadrupole_coupling_eQVzz/h_MHz": {"HSE06": 190, "DD-PBE0": 190, "r²SCAN": 181, "PBEsol": 186}, "η_in_HSE06": 0.32}, {"nucleus": "⁶⁷Zn", "count": 2, "place_Å": "0.00 -1.96 -2.43", "from_the_nearest_atom_with_the_most_spin_Å": 3.12, "neighbours": "5 O at 2.00 to 2.13 Å", "spin_on_each_atom": {"HSE06": -0.002, "DD-PBE0": -0.002, "r²SCAN": -0.001, "PBEsol": 0.0}, "spin_in_its_sphere_in_HSE06": {"s": -0.001, "p": -0.001}, "isotropic_a_MHz": {"HSE06": -4.71, "DD-PBE0": -4.66, "r²SCAN": -5.51, "PBEsol": -4.96}, "axial_b_MHz": {"HSE06": 0.11, "DD-PBE0": 0.11, "r²SCAN": 0.17, "PBEsol": 0.2}, "principal_values_in_HSE06_MHz": [-4.85, -4.77, -4.49], "axis_of_b_in_HSE06": "-0.02 0.35 0.94", "quadrupole_coupling_eQVzz/h_MHz": {"HSE06": -8.43, "DD-PBE0": -8.46, "r²SCAN": -8.51, "PBEsol": -8.71}, "η_in_HSE06": 0.62}], "agreement_between_methods": {"about": "Each is against HSE06. The overlap is 1 − Σ|s − s′|/Σ(|s| + |s′|) over all atoms, and is 1 where their spins are the same. The counts and the mean are over the shells above that have a principal value of 5 MHz or more in HSE06, and the mean is of the changes' sizes, in the principal value whose axis lies nearest to that of HSE06's largest. DD-PBE0 has nearly HSE06's share of exact exchange in this host, so their agreement is little test.", "DD-PBE0": {"overlap_of_the_atoms'_spins": 1.0, "shells_with_the_same_sign_of_a": "7 of 7", "same_strongest_shell": true, "mean_change_in_the_largest_principal_value_percent": 1}, "r²SCAN": {"overlap_of_the_atoms'_spins": 0.95, "shells_with_the_same_sign_of_a": "7 of 7", "same_strongest_shell": false, "mean_change_in_the_largest_principal_value_percent": 8}, "PBEsol": {"overlap_of_the_atoms'_spins": 0.91, "shells_with_the_same_sign_of_a": "7 of 7", "same_strongest_shell": false, "mean_change_in_the_largest_principal_value_percent": 13}}, "host_crystal": {"space_group": "P2/m", "primitive_cell_Å": ["6.6346 0.0248 0.0275", "-1.6479 2.8543 0.0000", "1.6985 0.9806 8.6074"], "supercell_matrix": [[-2, -3, 1], [0, 3, -1], [-1, -3, -1]], "nearest_image_Å": 13.2}, "run_times": ["a rough start in PBEsol or PBEsol+U, an HSE06 relaxation, and the couplings in HSE06 and then in the three other methods, in VASP (168 atoms): 7,174 s on 32 vCPUs (Intel Xeon)."]}